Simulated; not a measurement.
{"formula": "Cu2GaCrO4", "space_group": "P-3m1", "property": "refractive index and optical absorption", "method": {"name": "r²SCAN+U by independent particles, moved to HSE06's gap, without excitons, local fields, phonons or spin–orbit coupling", "program": "dft", "known_error": "We have no test on magnets, and in our tests on 54 other crystals with direct gaps over 1.2 eV, it missed the refractive index measured below the gap by 3% on average."}, "notes": ["In a magnet one shift for all transitions is crude, and those within an ion's own shell, which colour many such crystals, are missing. Its magnetic order, with its orbitals, has less symmetry than the given structure, and so adds to any difference between polarisations. Domains, or warmth, would average that part out.", "The onsets share the error of HSE06's gap. In our tests on 44 magnetic insulators of 3d metals, HSE06 missed the measured gap, mostly an edge of absorption, by 0.7 eV on average, and was usually too wide.", "The remaining notes are on the crystal's structure and ground state.", "In our tests on oxides, the gap in r²SCAN with a U missed measured ones by 0.5 eV on average, and was about as often too wide as too narrow.", "r²SCAN+U can choose the wrong magnetic order, or give one to a crystal that really has none."], "caution": "Some of these results are doubtful; see the notes after them.", "values": {"refractive_index_at_long_wavelengths": 2.29, "electronic_permittivity": 5.26, "refractive_index_at_589_nm": 2.41, "refractive_index_at_589_nm_by_polarisation": {"across c": 2.5, "along c": 2.22}, "birefringence_at_long_wavelengths": 0.218, "birefringence_at_589_nm": 0.28, "abbe_number": 15, "onset_of_direct_absorption_at_1_per_μm_eV": 3.7, "onset_above_band_gap_eV": 0.84, "onset_of_direct_absorption_at_10_per_μm_eV": 3.92, "direct_absorption_at_589_nm_per_μm": 0, "efficiency_of_an_ideal_solar_cell_0.5_μm_thick_by_direct_absorption_percent": 0.7}, "structure": {"cell": {"a": 2.969, "c": 11.415}, "sites": [["Cu", "2d", "1/3", "2/3", 0.2505], ["Ga", "1a", 0, 0, 0], ["Cr", "1b", 0, 0, 0.5], ["O", "2d", "1/3", "2/3", 0.0883], ["O", "2d", "1/3", "2/3", 0.4112]], "relaxed_in": "r²SCAN+U (U = 1 eV on Cr)", "starting_structure": "a calculated one from the Open Quantum Materials Database"}, "ground_state": {"method": "r²SCAN+U", "program": "dft", "energy_above_hull_meV_per_atom": 0, "magnetic_order": "antiferromagnetic"}, "notes_on_the_results": {"notes": ["Every transition is moved up by 1.20 eV, which makes the least direct gap 2.93 eV, as in HSE06. The band gap in HSE06 is 2.85 eV, and without phonons nothing is absorbed between the two.", "The transition across r²SCAN+U's least direct gap is forbidden or nearly so: its Kane energy 2|p|²/m is under 0.01 eV. The first transition at that point whose mean Kane energy is 1 eV or more lies 1.43 eV higher.", "Direct absorption that is under 1 per μm, but can still matter in a thick piece, begins at the least direct gap of 2.93 eV.", "Some polarisation reaches 1 per μm at 3.67 eV, and at 3.83 eV all of them do, a spread of 0.15 eV. By axis, it is first reached at 3.69 eV across c and 3.82 eV along c.", "Up to 10 eV, the mean ε₂, smoothed, has a peak of 8.0 at 5.1 eV.", "Sunlight (AM1.5G) offers 2.7 mA/cm² above the band gap of 2.85 eV, of which a film 500 nm thick on a mirror, with no reflection at its front, absorbs 0.3 by direct transitions. With only the radiative loss of a perfect absorber with that gap, a film's efficiency would be 0.7%.", "The order of its spins splits polarisations that the given structure makes alike, so the spread of the onsets is unsure, and the birefringence may owe something to that order.", "The remaining notes are on the crystal's structure and ground state.", "In its magnetic order, a distortion shifts atoms by up to 0.01 Å, which is averaged out in the structure that is given."]}, "run_times": {"this_property": ["HSE06 single point with band energies (32 atoms, 25 k-points, bands at 6 k-points, spin-polarised): 90 s on 16 vCPUs (AMD EPYC).", "r²SCAN+U single point with independent-particle optics, 2 runs (32 atoms, 192 k-points, spin-polarised): 1.8 min (1 k-point for the optics, 63 empty bands) and 75 min (102 empty bands) on 16 vCPUs (AMD EPYC).", "Together these used 21 vCPU-hours."]}}